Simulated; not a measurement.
{"formula": "RbCePdTe3", "space_group": "P2_1/m", "property": "relaxed structure and formation energy", "method": {"name": "r²SCAN+rVV10", "program": "dft", "known_error": "On compounds with a large volume per atom in our tests, it missed measured formation enthalpies by 0.06 eV per atom and volumes by 1.7% on average. Its competing phases and elements may have used any of our builds. Put on one zero, their energies agreed within 0.13 meV per atom in nine of ten, but about one magnetic run in fifty ended in another state."}, "notes": ["The values with spin–orbit coupling rest on a further run, with no atom moved and the spins started along c. All the others leave it out.", "The hull is built from a list of measured and predicted phases of these elements, in the same method. Most of those were relaxed by a learned potential and then loosely by DFT, which in a few left the potential's cell as it was.", "In our tests the cohesive energies of 22 transition metals missed by 0.4 eV per atom on average, and a compound carries its elements' errors in proportion.", "A label such as Te1 counts that element's sites, in the structure's order.", "Our list of phases has no other structure of this formula, so none was compared.", "r²SCAN leaves the 4f electron of trivalent Ce at the Fermi level, which can make an insulator a metal. A partly filled 4f shell has several states in r²SCAN, and a calculation can end in one that is up to 0.1 eV per atom above the lowest.", "The moment on Ce is the spin alone, without the orbital moment, which opposes the spin and is usually larger."], "caution": "Some of these results are doubtful; see the notes after them.", "structure": {"cell": {"a": 9.772, "b": 4.436, "c": 10.323, "beta": 110.18}, "sites": [["Rb", "2e", 0.2111, 0.25, 0.2471], ["Ce", "2e", 0.6906, 0.25, 0.1553], ["Pd", "2e", 0.0869, 0.25, 0.5892], ["Te", "2e", 0.104, 0.25, 0.8652], ["Te", "2e", 0.533, 0.25, 0.8334], ["Te", "2e", 0.7992, 0.25, 0.4718]], "relaxed_in": "r²SCAN+rVV10", "before_relaxation": {"source": "a calculated one from the Alexandria database", "space_group": "P2_1/m", "cell": {"a": 9.922, "b": 4.476, "c": 10.547, "beta": 111.07}, "sites": [["Rb", "2e", 0.2111, 0.25, 0.2454], ["Ce", "2e", 0.6908, 0.25, 0.1584], ["Pd", "2e", 0.0886, 0.25, 0.591], ["Te", "2e", 0.1094, 0.25, 0.8632], ["Te", "2e", 0.5316, 0.25, 0.839], ["Te", "2e", 0.7994, 0.25, 0.4703]]}}, "values": {"formation_energy_eV_per_atom": -1.11, "energy_above_hull_meV_per_atom": 125, "cohesive_energy_eV_per_atom": 3.97, "band_gap_eV": 0.0, "states_at_fermi_level_per_eV_per_atom": 0.26, "unenhanced_sommerfeld_coefficient_mJ_per_K2_per_mol_of_atoms": 0.6, "density_g_per_cm3": 5.65, "volume_Å3_per_atom": 35.0, "magnetic_order": "antiferromagnetic", "kind_of_order_is_decided_in_this_method": true, "net_moment_μB_per_formula_unit": 0.0, "formation_energy_with_spin_orbit_eV_per_atom": -1.111, "band_gap_with_spin_orbit_eV": 0.0, "states_at_fermi_level_with_spin_orbit_per_eV_per_atom": 0.29, "dimensions_of_bonding": 3, "is_polar": false, "nearest_neighbours_Å": {"Pd–Te": 2.65, "Ce–Te": 3.05, "Rb–Te": 3.64}, "neighbours": {"Rb": "7 Te at 3.64 to 3.71 Å", "Ce": "6 Te (2 at 3.05, 1 at 3.07 and 3 at 3.14 Å) and 2 Pd at 3.56 Å [CeTe₆ octahedron, angles 87 to 95°]", "Pd": "4 Te (3 at 2.65 and 1 at 2.80 Å), 2 Pd at 3.01 Å and 2 Ce at 3.56 Å [PdTe₄ tetrahedron, angles 98 to 113°]", "Te1": "1 Pd at 2.80 Å, 2 Ce at 3.05 Å and 3 Rb (2 at 3.64 and 1 at 3.71 Å)", "Te2": "3 Ce at 3.14 Å and 2 Rb at 3.65 Å", "Te3": "3 Pd at 2.65 Å, 1 Ce at 3.07 Å and 2 Rb at 3.68 Å"}, "lowest_mixture_of_other_formulas": [{"formula": "RbCeTe2", "space_group": "R-3m", "share_of_atoms": 0.667, "formation_energy_eV_per_atom": -1.664, "structure_is_from": "the Materials Project"}, {"formula": "Pd3Te2", "space_group": "R32", "share_of_atoms": 0.208, "formation_energy_eV_per_atom": -0.389, "structure_is_from": "OQMD"}, {"formula": "PdTe2", "space_group": "P-3m1", "share_of_atoms": 0.125, "formation_energy_eV_per_atom": -0.349, "structure_is_from": "the Materials Project"}], "energy_above_that_mixture_meV_per_atom": 125}, "notes_on_the_results": {"notes": ["DFT reaches this structure both by itself and after a learned potential has taken the relaxation's first steps. No distortion of lower symmetry was looked for, except any that an order of spins or orbitals brings, so the crystal may be unstable against one.", "The states at the Fermi level are averaged over about 0.1 eV. Its bands overlap so little that this average may be what gives it most of them, so they and the Sommerfeld coefficient are only rough.", "Through its 6 Te, Ce shares edges with 4 Ce and 2 Pd, and a corner with 1 Pd. Through its 4 Te, Pd shares edges with 2 Ce and 2 Pd, and corners with 1 Ce and 2 Pd (Pd–Te–Pd 113°). That count leaves out Rb.", "The formation energy is relative to bcc Rb, fcc Ce, fcc Pd (ferromagnetic in r²SCAN+rVV10, unlike the real metal; the moments lower that metal by about 10 meV per Pd atom) and trigonal Te.", "Only some starts reach its moments, and DFT often gives such a metal moments that the real one lacks, so this one's may not be real.", "It has no gap, as the valence and conduction bands overlap, by at least 0.05 eV.", "With spin–orbit coupling it has no gap, as the valence and conduction bands overlap by at least 0.05 eV. Without it there is none, as they overlap by at least 0.05 eV. The two overlaps come from different k-points, so a change in them needn't all be the coupling's."]}, "run_times": {"relaxation_and_ground_state": ["The learned potential PET-MAD, first guess at the structure, which DFT may not use (12 atoms): 15 s on 4 vCPUs (AMD EPYC).", "r²SCAN+rVV10 single point, 4 runs (12 atoms): from 20 s (72 k-points, light settings) to 99 s (30 k-points, spin-polarised) on 4 vCPUs (Intel Xeon), summing to 4.2 min.", "r²SCAN+rVV10 single point, 19 runs: from 9 s (12 atoms, 80 k-points, light settings) to 1.9 min (24 atoms, 120 k-points, spin-polarised) on 16 vCPUs (Intel Xeon), summing to 12 min.", "r²SCAN+rVV10 relaxation, 8 runs (spin-polarised): from 23 s (12 atoms, 36 k-points, 6 steps) to 3.8 min (24 atoms, 60 k-points, 6 steps) on 16 vCPUs, summing to 11 min.", "r²SCAN+rVV10 single point with band energies, 2 runs (24 atoms, 120 k-points, spin-polarised): 3.4 min (bands at 44 k-points) and 5.0 min (bands at 189 k-points) on 16 vCPUs (Intel Xeon).", "r²SCAN+rVV10 single point with density of states (24 atoms, 24 k-points, 192-point k-mesh for the density of states, spin-polarised): 2.6 min on 16 vCPUs (Intel Xeon).", "r²SCAN+rVV10+SOC single point with density of states (24 atoms, 24 k-points, 192-point k-mesh for the density of states): 6.9 min on 16 vCPUs (Intel Xeon).", "r²SCAN+rVV10+SOC single point with band energies (24 atoms, 24 k-points, bands at 13 k-points): 80 s on 16 vCPUs (AMD EPYC).", "Together these used 12 vCPU-hours."]}}